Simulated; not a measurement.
{"material": "amorphous Si₆₀Al₄₀ oxide", "nominal_atomic_percent": {"Al": 14.29, "O": 64.29, "Si": 21.43}, "how_its_cells_were_made": "The learned potential PET-MAD-S 1.6 cooled 6 melts of about 98 atoms (starting temperature 3700 to 4400 K) at 82 to 97 K/ps, with its pressure corrected to DFT's, to 45% of their starting temperature, and then to 300 K in a few ps. VASP, in r²SCAN+rVV10 without spin, then relaxed each glass's atoms and volume at 0 K. Springs kept the hot anions from pairing. So fast a quench leaves more disorder than a real glass has, and the composition may really crystallise or unmix.", "cell": "Number 2 of 6. One cell's values scatter about the glass's.", "atoms_in_the_cell": {"Al": 14, "O": 63, "Si": 21}, "structure": {"method": "A learned potential's quench, last relaxed in r²SCAN+rVV10 by our DFT code.", "cubic_cell_side_angstrom": 10.924, "positions_angstrom": {"Al": [[9.3, 0.08, 5.1], [3.25, 5.11, 7.74], [1.17, 0.58, 4.55], [3.48, 7.81, 8.48], [9.6, 2.51, 6.93], [5.69, 3.5, 7.09], [0.31, 5.06, 2.52], [0.43, 4.77, 5.84], [5.29, 8.54, 2.02], [3.53, 3.28, 10.3], [7.9, 9.17, 7.56], [6.63, 1.08, 6.31], [4.88, 1.97, 1.69], [3.18, 1.74, 6.7]], "O": [[4.26, 6.66, 7.23], [10.6, 3.49, 2.75], [2.07, 10.49, 0.73], [5.7, 2.92, 2.88], [2.08, 6.59, 8.25], [6.32, 4.74, 8.04], [1.0, 5.37, 4.21], [10.64, 7.33, 9.28], [3.27, 6.9, 4.83], [5.85, 9.29, 0.5], [8.09, 7.33, 3.83], [1.99, 3.11, 9.56], [6.5, 0.71, 1.77], [0.07, 10.26, 5.37], [0.51, 0.94, 10.02], [10.17, 3.52, 5.44], [10.5, 7.64, 4.68], [8.25, 2.67, 3.78], [10.04, 6.25, 2.41], [3.44, 4.66, 3.5], [3.62, 8.91, 2.2], [6.32, 2.98, 5.55], [3.96, 4.89, 9.52], [2.11, 1.74, 5.37], [2.43, 1.06, 8.1], [4.24, 5.63, 1.06], [1.86, 10.53, 3.35], [7.36, 3.17, 9.94], [3.94, 0.65, 2.14], [6.21, 1.97, 7.94], [8.9, 9.3, 6.01], [9.92, 8.83, 2.49], [5.93, 6.66, 5.19], [7.09, 4.92, 3.8], [6.17, 6.39, 10.39], [10.77, 9.4, 10.75], [3.98, 9.41, 8.09], [8.54, 10.78, 3.38], [2.26, 4.87, 6.14], [10.58, 0.33, 1.57], [0.14, 2.29, 7.78], [10.43, 1.32, 4.27], [6.53, 0.66, 4.62], [6.52, 10.26, 7.12], [8.56, 1.16, 6.31], [4.59, 0.63, 6.45], [6.84, 0.48, 10.04], [8.59, 3.61, 7.67], [1.72, 5.12, 1.55], [7.17, 7.75, 8.24], [8.38, 5.61, 9.4], [4.69, 8.91, 5.72], [5.8, 6.95, 2.53], [10.78, 5.68, 7.15], [4.97, 2.21, 10.45], [3.82, 7.46, 10.1], [8.47, 7.88, 10.54], [9.19, 9.56, 8.65], [0.47, 8.25, 7.02], [8.34, 10.2, 0.84], [3.94, 3.42, 7.22], [3.53, 3.22, 1.2], [6.27, 9.42, 3.17]], "Si": [[4.87, 10.01, 6.9], [9.75, 8.6, 9.81], [10.49, 8.77, 5.81], [2.59, 5.46, 4.61], [9.41, 10.25, 2.02], [6.71, 6.49, 3.75], [0.49, 6.91, 7.96], [7.71, 4.3, 8.78], [2.9, 10.34, 2.14], [9.84, 2.81, 3.94], [3.22, 4.69, 1.87], [0.57, 10.78, 0.27], [6.36, 1.94, 9.59], [6.77, 3.36, 3.97], [6.81, 10.53, 0.49], [1.24, 1.83, 8.86], [4.59, 6.14, 10.5], [4.58, 7.31, 5.72], [9.6, 7.47, 3.3], [7.49, 6.95, 9.62], [6.82, 10.87, 3.27]]}}, "density": {"method": "The volume that VASP's r²SCAN+rVV10 gave after the learned potential's quench.", "known_error": "It was 4% from the measured density (root mean square) in 45 oxide glasses and dense films.", "g_per_cm3": 2.52}, "thermal_conductivity": {"method": "Calculated by the harmonic theory of Allen and Feldman, in r²SCAN+rVV10 without spin, by our plane-wave PAW DFT code. That relaxed the cell's atoms again at its volume, to 0.003 eV/Å, and found its force constants by perturbation theory, at 500 eV and Γ. They were interpolated to 4×4×4 wavevectors, with the long-ranged forces of the Born charges. A mode's diffusivity sums its couplings to the others by the heat flux, and we gave that sum's delta function a Gaussian's standard deviation of 1.5 meV, which is four spacings of the lower half of the modes. The modes have Bose–Einstein statistics, and the structure is frozen at every temperature. Anharmonicity, the long free paths of sound waves, any electrons' heat and a film's interfaces are left out.", "known_error": "It usually reads low, and it failed its check on films. For about 55 bulk oxide glasses at room temperature, it gave a median 0.8 of the measured value, and 0.65 to 1.1 for eight in ten. About a quarter of those were measured as diffusivities, which we multiplied by our own heat capacities. For 19 oxide and nitride films the median was 0.8 too, but that range was 0.5 to 1.6, and it predicted the changes between one laboratory's films no better than assuming none. In–Zn and In–Ga–Zn oxides read 0.45 to 0.75, and no oxide of Hf or Zr could be checked. Other temperatures are nearly unchecked, and the cold values can be much lower still, as Si₃N₄'s was at 100 K.", "at_300_k_w_per_m_k": 0.972, "along_x_y_and_z_at_300_k_w_per_m_k": [1.1, 0.942, 0.874], "by_temperature_w_per_m_k": {"100 K": 0.446, "150 K": 0.645, "200 K": 0.789, "250 K": 0.894, "300 K": 0.972, "400 K": 1.08, "500 K": 1.14, "600 K": 1.19}}, "dielectric_response": {"method": "Perturbation theory in r²SCAN+rVV10 by our DFT code, on a shifted 2×2×2 mesh, with the ions' part from the harmonic modes at Γ. One soft mode can dominate that part in a cell.", "known_error": "These weren't themselves checked against measurements. In 356 oxide cells both constants were a median 2% above those of a method in VASP, whose static constant erred by about 25% against measured oxides. That one was 1.6 to 1.8 times too high for five of nine films with much La or Zr, and only 0.4 to 0.6 of the four highest measured constants, those of Nb₂O₅, SrTa₂O₆, LaLuO₃ and a bismuth borate.", "electronic_dielectric_constant": 2.37, "static_dielectric_constant": 5.18, "mean_born_charges_e": {"Al": 2.71, "O": -1.66, "Si": 3.17}}, "run_times": ["r²SCAN+rVV10 relaxation, perturbation theory with a field and Allen–Feldman sums in our DFT code (98 atoms): 357 s on 16 vCPUs (AMD EPYC)."]}